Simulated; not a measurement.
{"formula": "Ti4SnO10", "space_group": "P-1", "property": "elastic stiffness", "method": {"name": "r²SCAN, from the stresses under strains of about 1% with the atoms relaxed, at 0 K", "program": "dft", "known_error": "In our tests of r²SCAN on semiconductors and insulators without moments, the bulk modulus was typically 6% from the measured one (167 crystals), and the shear modulus 4%, mostly too high (57)."}, "notes": ["The constants are the independent ones, in Voigt's notation, with x along a and y in the plane of a and b.", "The first three moduli are a polycrystal's, as Hill's means of Reuss's and Voigt's bounds, and they give the sound speeds and the Debye temperature. The hydrostatic bulk modulus is a single crystal's, in the limit of zero pressure. The minimum conductivity is Cahill's estimate of what vibrations alone would carry in the same solid fully disordered, at high temperature, and isn't the crystal's.", "An elastically stable crystal can still have unstable vibrations.", "The values leave out spin–orbit coupling.", "The remaining notes are on the crystal's structure and ground state.", "The gap in r²SCAN is typically 20 to 30% too narrow, by our tests."], "structure": {"cell": {"a": 4.641, "b": 5.525, "c": 12.885, "alpha": 101.91, "beta": 90.05, "gamma": 90.03}, "sites": [["Ti", "1a", 0, 0, 0], ["Ti", "1e", 0.5, 0.5, 0], ["Ti", "2i", 0.0006, 0.5774, 0.4009], ["Ti", "2i", 0.4835, 0.9136, 0.5986], ["Ti", "2i", 0.4972, 0.2968, 0.1996], ["Sn", "2i", 0.0023, 0.7988, 0.2011], ["O", "2i", 0.1949, 0.3458, 0.4625], ["O", "2i", 0.1959, 0.1449, 0.6542], ["O", "2i", 0.2004, 0.5324, 0.265], ["O", "2i", 0.1998, 0.7443, 0.0555], ["O", "2i", 0.1988, 0.9362, 0.8642], ["O", "2i", 0.3018, 0.2481, 0.0624], ["O", "2i", 0.2985, 0.6488, 0.6614], ["O", "2i", 0.3084, 0.8442, 0.4604], ["O", "2i", 0.3179, 0.0449, 0.2625], ["O", "2i", 0.3171, 0.4443, 0.8607]], "relaxed_in": "r²SCAN", "starting_structure": "a calculated one from the Materials Project"}, "values": {"bulk_modulus_GPa": 196, "shear_modulus_GPa": 103, "young_modulus_GPa": 264, "poisson_ratio": 0.28, "elastically_stable": true, "elastic_constants_GPa": {"C11": 257, "C12": 151, "C13": 146, "C22": 308, "C23": 123, "C33": 406, "C44": 110, "C55": 131, "C66": 143, "C14": 11.5, "C15": -3.7, "C16": -8.3, "C24": -48.9, "C25": -1.7, "C26": -17.5, "C34": -42.3, "C35": -14.5, "C36": -10.9, "C45": 0.6, "C46": 5.0, "C56": 17.4}, "density_g_per_cm3": 4.83, "hydrostatic_bulk_modulus_GPa": 191, "bulk_modulus_bounds_GPa": [191, 201], "shear_modulus_bounds_GPa": [93.1, 113], "universal_anisotropy_index": 1.1, "bulk_over_shear_modulus": 1.9, "young_moduli_along_x_y_z_GPa": [145, 189, 299], "linear_compressibilities_along_x_y_z_per_TPa": [1.95, 1.97, 1.3], "longitudinal_sound_speed_km_per_s": 8.31, "transverse_sound_speed_km_per_s": 4.62, "mean_sound_speed_km_per_s": 5.15, "debye_temperature_K": 694, "minimum_lattice_thermal_conductivity_W_per_m_K": 2.0}, "ground_state": {"method": "r²SCAN", "program": "dft", "energy_above_hull_meV_per_atom": 30, "magnetic_order": "none"}, "run_times": {"this_property": ["r²SCAN relaxation in a fixed cell for the elastic constants, 11 runs (30 atoms, 60 k-points): from 78 s to 5.0 min (both of those: 8 steps) on 4 vCPUs, summing to 30 min.", "r²SCAN relaxation in a fixed cell for the elastic constants (30 atoms, 60 k-points, 8 steps): 5 s on one H100 GPU.", "r²SCAN relaxation in a fixed cell for the elastic constants (30 atoms, 60 k-points, 2 steps): 10 s on 16 vCPUs (AMD EPYC).", "Together these used 2.1 vCPU-hours and 5 s of an H100."]}}